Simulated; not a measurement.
{"formula": "SrC2O2N2", "space_group": "R3c", "property": "point defect", "of": {"defect": "interstitial H"}, "method": {"name": "HSE06 supercell at one k-point, with the atoms held where r²SCAN left them after a search in PBEsol, and corrected for its size", "program": "VASP 6.6.1, with our DFT code for the band gap and the permittivities, and pydefect 0.10.1 for the correction", "known_error": "Hydrogen's levels were 0.09 eV from measured ones on average in eight semiconductors, though in wide gaps it came out deep where a shallow state is also seen."}, "notes": ["Charges from +1 to −1 were calculated, in a supercell of 84 atoms whose images lie 10.8 Å apart. There, at one mean-value k-point, away from Γ, VASP relaxed 13 defect structures with PBEsol, and then, with r²SCAN, the best at each charge that the defect held. A relaxation stops, often at its first step in the second functional, once it is predicted to gain under 4 meV more in the first or 8 meV in the second, and that gain is counted. One that runs out of steps may have up to 50 meV left. The size correction (after Kumagai and Oba) uses a static permittivity of 8.8 to 8.9 by axis.", "Only its likeliest places were calculated, so a lower one may have been missed. Only the nearest neighbours are listed, so longer bonds may be left out.", "The remaining notes are on the crystal's structure and ground state.", "The gap in r²SCAN is typically 20 to 30% too narrow, by our tests."], "caution": "Some of these results are doubtful; see the notes after them.", "values": {"host_band_gap_eV": 5.38, "stable_charges": [1, -1], "transition_levels": [{"charges": "+1/-1", "above_valence_band_eV": 3.44, "below_conduction_band_eV": 1.94}]}, "structure": {"cell": {"a": 11.914, "c": 12.56}, "sites": [["Sr", "18b", 0.0049, 0.3573, 0], ["C", "18b", 0.1204, 0.022, 0.1416], ["C", "18b", 0.1263, 0.0423, 0.8811], ["O", "18b", 0.141, 0.4278, 0.8132], ["O", "18b", 0.1704, 0.4175, 0.5421], ["N", "18b", 0.023, 0.1247, 0.6405], ["N", "18b", 0.0442, 0.1306, 0.3827]], "relaxed_in": "r²SCAN", "starting_structure": "a measured one from the Crystallography Open Database"}, "ground_state": {"method": "r²SCAN", "program": "our DFT code", "energy_above_hull_meV_per_atom": 0, "magnetic_order": "none"}, "notes_on_the_results": {"notes": ["VASP then ran HSE06 on three of the defect's structures and on the perfect cell, with the atoms held. Those are the states that were stable in r²SCAN or might become so, and the hybrid hasn't tested any other charge. The valence-band top is the perfect cell's highest level, moved by r²SCAN's step from its k-point to the true top, and the gap of 5.4 eV is HSE06's by our DFT code.", "As the Fermi level rises through the gap, the defect's charge goes from +1 to −1. (+1/−1) lies 3.44 eV above the valence-band top and 1.94 eV below the conduction-band bottom. It takes more than one electron at once (negative U), and there the charge 0 lies 0.86 eV higher.", "Counting from the valence-band top, the study from r²SCAN's energies, in the same gap, has (+1/−1) at 3.36 eV.", "At a charge of +1, it has 1 N at 1.02 Å. At a charge of −1, it has 1 C at 1.11 Å.", "HSE06 often makes so wide a gap too narrow, by a few tenths of an eV or, in the widest, by over 2 eV, so levels may lie further from one edge or both than is given, and one just inside the true gap may be missed."]}, "run_times": {"this_property": ["Our DFT code, r²SCAN single point (42 atoms, 3×3×3 k-mesh): 23 s on 4 vCPUs (Intel Xeon 6975P-C).", "Our DFT code, HSE06 single point with band energies (42 atoms, 3×3×3 k-mesh, bands at 1 k-point): 2.4 min on 16 vCPUs (AMD EPYC).", "Our DFT code, r²SCAN single point with band energies (42 atoms, 54 k-points, bands at 4 k-points): 15 s on 16 vCPUs (AMD EPYC).", "Our DFT code, r²SCAN DFPT Γ-point phonons, permittivity and Born charges with their ground state (42 atoms, 3×3×3 k-mesh, further k-points of its own for the field's response): 3.0 min on 16 vCPUs (AMD EPYC).", "pydefect, finite-size charge corrections, 15 runs: 2 to 3 s each on 4 vCPUs, summing to 32 s.", "Its runs, timed or not, include those on the perfect crystal, and the semilocal search for the defect's structures."]}}